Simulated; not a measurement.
{"title": "Selective deposition: binding and first reactions of SiH(NMe₂)₃ [tris(dimethylamino)silane] on amorphous SiO₂ with 4.1 OH per nm²", "notation": "A star marks what is bound to the surface. NMe₂ is dimethylamido.", "series": [{"series": "Selective deposition: SiH(NMe₂)₃ [tris(dimethylamino)silane] on each surface", "what_changes": "the surface"}, {"series": "Selective deposition: each precursor on amorphous SiO₂ with 4.1 OH per nm²", "what_changes": "the precursor"}], "method": {"slab": "The slab was cut from a glass that the learned potential PET-MAD-S 1.6 quenched from the melt, and that r²SCAN+rVV10 relaxed to zero stress. Its lower part is held, and the cut bonds there are capped with H or OH. That potential chose which silanols to condense, and annealed the top, and r²SCAN+rVV10 then chose among several forms. For this record DFT relaxed all but the 34 held atoms of the slab's 101 (Si₂₉H₁₂O₆₀), in a periodic cell of 12.05 by 12.04 Å at 91° (1.45 nm²) that is 32.5 Å high.", "dft": "Plane-wave PAW DFT, with a cutoff of 540 eV (around which the plane waves fade out), the Γ point alone, Gaussian smearing of 0.01 eV and a dipole correction. Each gas is one molecule in a box, at the same cutoff. Structures were converged on r²SCAN+rVV10's own forces, to 0.03 eV/Å unless a doubt says otherwise, by our optimiser, in which a learned potential only chooses the next point. Each energy is then a single point with a search for lower electronic states, magnetic ones included. The values in HSE06-D3(BJ), optB88-vdW, rev-vdW-DF2 and ωB97M-V are such single points on r²SCAN+rVV10's structures, and not those methods' own minima or saddles.", "search_for_poses": "Poses of the whole molecule were proposed by the learned potential PET-MAD-S 1.6.0 and another learned potential, from 240 starts and by brief heating. DFT relaxed 6 of the lowest. The bound state is the lowest that stayed whole, of those and of the reactions' own starts, and a lower one may exist.", "search_for_reactions": "The sorts of reaction were chosen by rule, from the molecule's groups and the face's sites. Each was searched with the potential PET-MAD (PET-MAD-S 1.6, learned from r²SCAN without spin), with D3(BJ) added, from many docked starts at a few sites of each kind and from the lowest poses, by climbing from half-made bonds and by driving them. A second search with a learned potential proposed further paths. DFT followed the likeliest paths of the likeliest sorts, going by their tops and by how firmly their products are held. A product is its own path's, and a lower one may lie at another site. A saddle has a negative curvature in DFT, and was followed down on both sides. No barrier was searched for between the gas, the bound state and a path's own start, unless its outcome or doubts say so. A lower path, or another reaction altogether, may exist.", "warnings": "The optimiser's points go through the program's interface for dynamics, which can warn of a trajectory's energy whenever the search jumps to an unrelated structure. A real change of electronic state at a given structure shows against its single point, and is then listed as a doubt.", "states": "All of these are r²SCAN+rVV10's, unless a key names another method. An atom's number is its place in the cell, and a bonded neighbour is any atom within about 1.3 times the sum of the covalent radii, which at a saddle can be a mere contact. Energies count from the surface before the step, with any arriving gas far away. An imaginary wavenumber is from DFT's curvature along a direction that the optimiser's model gave, so its size is a lower limit. A slab's gap and edges are those of the whole thin slab at its k-points, surface states and underside included, so they aren't the material's own. Where a molecule has no bound empty level, its LUMO is a state of its box. The dipole is the whole cell's, and is positive where its positive end is on top. Lists of vibrations hold the other atoms still, and so can give a smaller imaginary one. Positions are those of the molecule and the atoms that hold it, with the vacuum along +z."}, "known_errors": ["This method's transition states missed our check against measurements: r²SCAN+rVV10 put 18 of 19, mostly of small molecules on silicon and metals, lower against the gas than experiments do, and was off by 0.38 eV on average (76% of their mean size, or 3.7 decades in a rate at 250 °C), and rev-vdW-DF2 by 0.30 eV (59%). A second check judged r²SCAN+rVV10's mean errors by pass marks that we fixed beforehand. Its measurements are mostly of small molecules, and its desorptions mostly of weakly bound ones, near 200 K. The 55 free-energy barriers to desorption from metals were 22% off, mostly too high, which passes, but is no better than guessing one value for all (rev-vdW-DF2 was 30% off, mostly too low, and misses). Without Au and Ag r²SCAN+rVV10's error is 32%, which would miss. The 31 on bare oxides and graphite were 18% off, which passes (rev-vdW-DF2 was 29% off, and misses). The 20 prefactors of desorption were 1.5 decades off, mostly too high, which only just passes, but is no better than guessing one value for all. The 16 free-energy barriers to a first reaction on metals were 26% off, mostly too low, which misses (rev-vdW-DF2 was 26% off, mostly too low, and misses). The 14 free-energy barriers to a layer's decomposition on metals were 51% off, mostly too high, which misses, and is no better than guessing one value for all (rev-vdW-DF2 was 50% off, and misses). The worst was four times too high, in a perfect layer that left its fragments no free site, and 3 more layers gave no value. The 10 chances that a precursor reacts at a collision were 4.2 decades off, too high in 8, which misses, and is no better than guessing one value for all (rev-vdW-DF2 was 4.0 decades off, too high in 8, and misses). About half of those references are our estimates from the dose that saturates a face, whereas the calculation is for its best site. The 12 chances that H₂ or CH₄ reacts at a collision with a metal were 1.6 decades off, too high in 12, which passes (rev-vdW-DF2 was 1.0 decades off, too high in 10, and passes). The 43 full layers' densities were 27% off, which misses. On metals the outcome was right for 42 of 43 molecules that react on heating, and 18 of 27 that leave whole, which misses. Another 5 of its slowest cases hadn't ended. No rate was checked for a precursor of Mo, Ru or Hf, on a native oxide, or for any precursor on a layer.", "In r²SCAN+rVV10, 39 bound states moved by 0.02 eV on average (1% of the binding), and by 0.2 eV at most. The tops of 34 fastest reactions moved by 0.11 eV (11% of the barrier): four were lower by 0.1 to 0.5 eV, and three were higher, the worst by 0.8 and 1.2 eV. Once a slower reaction's top fell by 0.5 eV, which made it the fastest. Both searches share their potentials and their rules for sites, so they can miss the same path.", "Outside the rates, energies are electronic ones, extrapolated to no smearing, with no zero-point, thermal or entropy terms and no spin–orbit coupling. They hold for this slab and coverage, and the slab's size wasn't varied for this case.", "The face is one ideal slab, without steps, defects or impurities other than any that its description names, and it carries one such molecule in each cell.", "These are calculated steps on ideal slabs, and no forecast of whether or where a film grows, even where the methods agree. A rule that we built on such steps called 22 of 50 published cases of selective deposition rightly (44%), where always saying “no selectivity” gets 25.", "The SiO₂ slab isn't in its lowest form. The values here count from the slab as it was prepared, unless they say otherwise."], "doubts": ["This is one patch of 1.5 nm² of one glass, whose sites differ from each other and from other patches'. It has strained small rings, and hollows about 5 Å deep."], "binding": {"value": {"quantity": "adsorption energy, which is negative where it binds. With its sign turned it's the barrier to desorption, if none lies in the way of adsorption", "eV": {"r²SCAN+rVV10": -1.26, "HSE06-D3(BJ)": -1.34, "optB88-vdW": -1.51, "rev-vdW-DF2": -1.2, "ωB97M-V": -1.24}, "agreement": "The slab's 5 methods with dispersion agree on the sign, and span 0.31 eV, or 25% of r²SCAN+rVV10's value."}, "relaxed_poses_above_the_lowest_in_r²SCAN+rVV10_eV": "0.00, 0.00, 0.00, 0.11, 0.14, 0.38. These are the relaxations' own energies, before any search for a lower magnetic state.", "held_by": "2 hydrogen bonds between its N and the face's H", "shortest_distances_Å": {"its N to the face's H": 1.69}, "states": {"the surface alone": {"bonded_neighbours_Å": {"H93": "O92 0.96", "H101": "O100 0.96"}, "bader_charges_e": {"H93": 0.61, "H101": 0.62}, "gap_eV": {"r²SCAN+rVV10": 6.22, "HSE06-D3(BJ)": 7.34}, "band_edges_from_the_vacuum_eV": {"r²SCAN+rVV10": {"highest_filled": -8.15, "lowest_empty": -1.93}, "HSE06-D3(BJ)": {"highest_filled": -9.09, "lowest_empty": -1.75}}, "dipole_e_Å": -0.49}, "the free molecule": {"bonded_neighbours_Å": {"Si102": "H103 1.49, N105 1.71, N123 1.72, N114 1.72", "N105": "C106 1.45, C104 1.45, Si102 1.71", "N114": "C115 1.45, C113 1.45, Si102 1.72"}, "bader_charges_e": {"Si102": 3.12, "N105": -1.54, "N114": -1.54}, "homo_lumo_gap_eV": {"r²SCAN+rVV10": 4.7, "HSE06-D3(BJ)": 5.08}}, "the bound molecule": {"bonded_neighbours_Å": {"H93": "O92 1.00", "H101": "O100 1.00", "Si102": "H103 1.48, N123 1.69, N114 1.75, N105 1.75", "N105": "C106 1.46, C104 1.46, Si102 1.75", "N114": "C115 1.46, C113 1.46, Si102 1.75"}, "bader_charges_e": {"H93": 0.64, "H101": 0.63, "Si102": 3.11, "N105": -1.51, "N114": -1.53, "sum over the atoms from the gas": 0.16}, "gap_eV": {"r²SCAN+rVV10": 3.98, "HSE06-D3(BJ)": 4.86}, "dipole_e_Å": 0.01}}, "vibrations": {"method": "r²SCAN+rVV10, harmonic, with imaginary wavenumbers written as negative", "moving_atoms": "C6H21N3Si", "zero_point_energy_less_the_reactants_eV": 0.09, "wavenumbers_per_cm": [3123, 3116, 3116, 3112, 3111, 3070, 3048, 3040, 3039, 3032, 3029, 3020, 2994, 2986, 2981, 2979, 2975, 2967, 2937, 2794, 2244, 1528, 1525, 1517, 1506, 1502, 1497, 1494, 1486, 1479, 1477, 1473, 1467, 1466, 1462, 1462, 1439, 1438, 1435, 1330, 1299, 1292, 1192, 1184, 1179, 1172, 1167, 1164, 1143, 1128, 1118, 1110, 1087, 1083, 1075, 1016, 1010, 993, 976, 908, 883, 866, 844, 713, 666, 598, 467, 420, 403, 370, 334, 316, 302, 284, 270, 246, 235, 228, 215, 211, 194, 165, 141, 119, 110, 104, 88, 75, 65, 60, 50, 36, 28]}, "positions_Å": "O92 -1.00 0.91 15.93; H93 -0.11 1.31 16.14; O100 -1.01 5.38 15.87; H101 -0.27 5.01 16.43; Si102 1.73 3.47 16.49; H103 1.28 3.70 15.09; C104 2.16 0.97 15.71; N105 1.48 1.76 16.73; C106 1.65 1.15 18.05; H107 3.23 0.85 15.91; H108 2.05 1.45 14.74; H109 1.71 -0.03 15.65; H110 1.22 1.79 18.83; H111 2.70 0.98 18.28; H112 1.13 0.19 18.08; C113 -0.44 3.69 18.31; N114 0.70 4.31 17.63; C115 1.17 5.51 18.32; H116 -0.78 2.81 17.78; H117 -1.27 4.40 18.37; H118 -0.18 3.41 19.34; H119 0.36 6.24 18.38; H120 2.00 5.96 17.77; H121 1.50 5.28 19.34; C122 4.07 4.56 15.42; N123 3.32 4.06 16.57; C124 4.11 3.99 17.78; H125 3.44 4.55 14.53; H126 4.95 3.93 15.23; H127 4.41 5.58 15.59; H128 4.47 4.99 18.08; H129 3.51 3.59 18.61; H130 4.98 3.35 17.65"}, "reactions": [{"sort": "exchange of its NMe₂ with the face's O–H", "equation": "O–H* + SiH(NMe₂)₃ → O–SiH(NMe₂)₂* + HNMe₂", "reacting_bonds": {"where_the_path's_search_began": "at an OH bonded to one Si, whose proton is passed on by an OH bonded to one Si", "bonds_to_form": ["H97–N105", "Si102–O98", "H99–O96"], "bonds_to_break": ["O96–H97", "O98–H99"], "bonds_free_to_break_or_stay": ["Si102–N105"]}, "outcome": "Two saddles were found on the path. At the path's start a proton had already moved. Driven back in DFT, that met no clear barrier.", "values": [{"quantity": "barrier, from the bound molecule to the highest saddle", "eV": {"r²SCAN+rVV10": 0.61, "HSE06-D3(BJ)": 0.72, "optB88-vdW": 0.68, "rev-vdW-DF2": 0.65, "ωB97M-V": 0.56}, "agreement": "The slab's 5 methods with dispersion span 0.16 eV, or 26% of r²SCAN+rVV10's value."}, {"quantity": "energy of the highest saddle, from the reactants apart", "eV": {"r²SCAN+rVV10": -0.66, "HSE06-D3(BJ)": -0.62, "optB88-vdW": -0.82, "rev-vdW-DF2": -0.55, "ωB97M-V": -0.67}, "agreement": "The slab's 5 methods with dispersion agree on the sign, and span 0.27 eV, or 41% of r²SCAN+rVV10's value."}, {"quantity": "reaction energy with all the products on the surface, from the reactants apart", "eV": {"r²SCAN+rVV10": -1.24, "HSE06-D3(BJ)": -1.28, "optB88-vdW": -1.43, "rev-vdW-DF2": -1.13, "ωB97M-V": -1.29}, "agreement": "The slab's 5 methods with dispersion agree on the sign, and span 0.30 eV, or 24% of r²SCAN+rVV10's value."}, {"quantity": "reaction energy with the by-product in the gas, from the reactants apart", "eV": {"r²SCAN+rVV10": -0.98, "HSE06-D3(BJ)": -1.04, "optB88-vdW": -1.11, "rev-vdW-DF2": -0.92, "ωB97M-V": -1.02}, "agreement": "The slab's 5 methods with dispersion agree on the sign, and span 0.19 eV, or 19% of r²SCAN+rVV10's value."}, {"quantity": "desorption energy of the by-product, which includes the surface's relaxation afterwards, with no barrier searched for", "eV": {"r²SCAN+rVV10": 0.26, "HSE06-D3(BJ)": 0.24, "optB88-vdW": 0.32, "rev-vdW-DF2": 0.21, "ωB97M-V": 0.27}, "agreement": "The slab's 5 methods with dispersion agree on the sign, and span 0.11 eV, or 42% of r²SCAN+rVV10's value."}], "states": [{"state": "the path's start", "is": "a minimum", "energy_eV": -0.9, "lengths_Å": {"H97–N105": 1.06, "Si102–O98": 2.92, "H99–O96": 1.4, "O96–H97": 1.69, "O98–H99": 1.05, "Si102–N105": 1.9}, "bonded_neighbours_Å": {"O96": "Si72 1.59", "H97": "N105 1.06", "O98": "H99 1.05, Si74 1.60", "H99": "O98 1.05", "Si102": "H103 1.47, N123 1.70, N114 1.70, N105 1.90", "N105": "H97 1.06, C106 1.48, C104 1.49, Si102 1.90"}, "bader_charges_e": {"O96": -1.56, "H97": 0.51, "O98": -1.53, "H99": 0.67, "Si102": 3.08, "N105": -1.35, "sum over the atoms from the gas": 0.38}, "gap_eV": {"r²SCAN+rVV10": 4.49, "HSE06-D3(BJ)": 5.3}, "dipole_e_Å": 0.48}, {"state": "saddle 1", "is": "a saddle", "energy_eV": -0.78, "lengths_Å": {"H97–N105": 1.03, "Si102–O98": 2.24, "H99–O96": 1.05, "O96–H97": 1.94, "O98–H99": 1.42, "Si102–N105": 1.94}, "angles_deg": {"O96–H97–N105": 163, "Si102–N105–H97": 104, "H99–O98–Si102": 105, "N105–Si102–O98": 78, "H97–O96–H99": 68, "O98–H99–O96": 168}, "imaginary_wavenumber_per_cm": 61, "bonded_neighbours_Å": {"O96": "H99 1.05, Si72 1.61", "H97": "N105 1.03", "O98": "Si74 1.59, Si102 2.24", "H99": "O96 1.05", "Si102": "H103 1.48, N114 1.72, N123 1.74, N105 1.94, O98 2.24", "N105": "H97 1.03, C106 1.48, C104 1.49, Si102 1.94"}, "bader_charges_e": {"O96": -1.53, "H97": 0.45, "O98": -1.57, "H99": 0.66, "Si102": 3.07, "N105": -1.29}, "gap_eV": {"r²SCAN+rVV10": 3.85, "HSE06-D3(BJ)": 4.69}, "dipole_e_Å": 0.32}, {"state": "intermediate 1", "is": "a minimum", "energy_eV": -0.78, "lengths_Å": {"H97–N105": 1.02, "Si102–O98": 2.02, "H99–O96": 1.02, "O96–H97": 1.98, "O98–H99": 1.52, "Si102–N105": 1.97}}, {"state": "saddle 2", "is": "a saddle", "energy_eV": -0.66, "lengths_Å": {"H97–N105": 1.01, "Si102–O98": 1.83, "H99–O96": 0.98, "O96–H97": 2.25, "O98–H99": 1.69, "Si102–N105": 2.19}, "angles_deg": {"O96–H97–N105": 137, "Si102–N105–H97": 99, "H99–O98–Si102": 103, "N105–Si102–O98": 76, "H97–O96–H99": 62, "O98–H99–O96": 159}, "imaginary_wavenumber_per_cm": 75, "bonded_neighbours_Å": {"O96": "H99 0.98, Si72 1.62", "H97": "N105 1.01", "O98": "Si74 1.61, Si102 1.83", "H99": "O96 0.98", "Si102": "H103 1.50, N114 1.72, N123 1.75, N105 2.19, O98 1.83", "N105": "H97 1.01, C106 1.47, C104 1.48, Si102 2.19"}, "bader_charges_e": {"O96": -1.5, "H97": 0.4, "O98": -1.65, "H99": 0.65, "Si102": 3.1, "N105": -1.16}, "gap_eV": {"r²SCAN+rVV10": 3.44, "HSE06-D3(BJ)": 4.29}, "dipole_e_Å": 0.1}, {"state": "the path's end", "is": "a minimum", "energy_eV": -1.24, "lengths_Å": {"H97–N105": 1.01, "Si102–O98": 1.69, "H99–O96": 0.97, "O96–H97": 2.59, "O98–H99": 1.79, "Si102–N105": 3.85}, "bonded_neighbours_Å": {"O96": "H99 0.97, Si72 1.62", "H97": "N105 1.01", "O98": "Si74 1.62, Si102 1.69", "H99": "O96 0.97", "Si102": "H103 1.49, O98 1.69, N123 1.69, N114 1.70", "N105": "H97 1.01, C106 1.45, C104 1.45"}, "bader_charges_e": {"O96": -1.5, "H97": 0.34, "O98": -1.67, "H99": 0.66, "Si102": 3.14, "N105": -1.03}, "gap_eV": {"r²SCAN+rVV10": 3.68, "HSE06-D3(BJ)": 4.6}, "dipole_e_Å": -0.21}, {"state": "the surface after the step", "is": "a minimum", "lengths_Å": {"Si102–O98": 1.69, "H99–O96": 0.97, "O98–H99": 1.76}, "bonded_neighbours_Å": {"O96": "H99 0.97, Si72 1.62", "O98": "Si74 1.62, Si102 1.69", "H99": "O96 0.97", "Si102": "H103 1.48, N123 1.69, N114 1.70, O98 1.69"}, "bader_charges_e": {"O96": -1.5, "O98": -1.67, "H99": 0.66, "Si102": 3.14}, "gap_eV": {"r²SCAN+rVV10": 3.87, "HSE06-D3(BJ)": 4.76}, "band_edges_from_the_vacuum_eV": {"r²SCAN+rVV10": {"highest_filled": -5.5, "lowest_empty": -1.64}, "HSE06-D3(BJ)": {"highest_filled": -6.19, "lowest_empty": -1.43}}, "dipole_e_Å": -0.27}, {"state": "the leaving gas", "is": "a molecule of C₂H₇N", "lengths_Å": {"H97–N105": 1.01}, "bonded_neighbours_Å": {"H97": "N105 1.01", "N105": "H97 1.01, C104 1.45, C106 1.45"}, "bader_charges_e": {"H97": 0.34, "N105": -1.03}, "homo_lumo_gap_eV": {"r²SCAN+rVV10": 5.15, "HSE06-D3(BJ)": 5.6}}], "vibrations_at_its_top": {"method": "r²SCAN+rVV10, harmonic, with imaginary wavenumbers written as negative", "moving_atoms": "C6H21N3O2Si", "zero_point_energy_less_the_reactants_eV": 0.13, "wavenumbers_per_cm": [3497, 3327, 3162, 3153, 3119, 3112, 3110, 3105, 3099, 3083, 3022, 3013, 2992, 2981, 2976, 2967, 2950, 2943, 2942, 2931, 2099, 1525, 1520, 1508, 1503, 1499, 1495, 1494, 1490, 1481, 1477, 1475, 1466, 1458, 1456, 1451, 1441, 1431, 1427, 1423, 1313, 1311, 1299, 1236, 1231, 1191, 1169, 1165, 1164, 1137, 1122, 1119, 1091, 1085, 1079, 1073, 1032, 1011, 988, 947, 918, 863, 767, 763, 744, 658, 635, 514, 470, 440, 434, 400, 373, 357, 339, 329, 321, 315, 299, 264, 251, 249, 247, 241, 227, 218, 186, 174, 147, 143, 129, 114, 95, 78, 66, 45, 26, 21, -75]}, "positions_Å": {"saddle 2": "Si72 8.27 6.40 14.71; Si74 7.36 1.90 14.86; O96 8.49 5.05 15.58; H97 7.71 4.31 17.55; O98 7.16 2.86 16.14; H99 7.90 4.27 15.58; Si102 5.50 3.43 16.65; H103 5.15 3.47 15.19; C104 6.67 5.81 18.38; N105 6.85 4.38 18.08; C106 7.06 3.60 19.32; H107 5.93 5.94 19.17; H108 6.34 6.34 17.49; H109 7.62 6.24 18.72; H110 7.41 2.60 19.07; H111 6.11 3.51 19.86; H112 7.79 4.09 19.96; C113 5.77 0.90 17.92; N114 4.98 2.05 17.53; C115 3.56 1.76 17.65; H116 6.82 1.04 17.69; H117 5.43 -0.01 17.40; H118 5.68 0.70 19.00; H119 3.30 0.86 17.08; H120 2.97 2.59 17.26; H121 3.27 1.59 18.70; C122 3.73 4.93 18.27; N123 4.31 4.66 16.98; C124 3.66 5.44 15.94; H125 4.20 4.32 19.04; H126 2.66 4.69 18.28; H127 3.82 5.99 18.56; H128 3.79 6.52 16.10; H129 4.06 5.18 14.96; H130 2.57 5.25 15.93", "the surface after the step": "Si72 8.27 6.39 14.72; Si74 7.35 1.90 14.83; O96 8.50 5.05 15.58; O98 6.98 2.88 16.07; H99 7.80 4.40 15.79; Si102 5.38 3.24 16.50; H103 4.56 2.81 15.34; C113 5.81 1.19 18.34; N114 5.15 2.43 17.98; C115 3.93 2.66 18.72; H116 6.76 1.09 17.82; H117 5.19 0.31 18.12; H118 6.03 1.18 19.42; H119 3.20 1.85 18.56; H120 3.47 3.60 18.42; H121 4.14 2.71 19.80; C122 5.49 5.67 17.83; N123 5.09 4.90 16.66; C124 4.25 5.65 15.73; H125 6.09 5.05 18.50; H126 4.61 6.03 18.38; H127 6.08 6.54 17.53; H128 4.78 6.54 15.38; H129 3.99 5.04 14.87; H130 3.32 5.97 16.22"}}, {"sort": "exchange of its H with the face's O–H", "equation": "O–H* + SiH(NMe₂)₃ → O–Si(NMe₂)₃* + H₂", "reacting_bonds": {"where_the_path's_search_began": "at an OH bonded to one Si, whose proton is passed on by an OH bonded to one Si", "bonds_to_form": ["H97–H103", "Si102–O98", "H99–O96"], "bonds_to_break": ["O96–H97", "Si102–H103", "O98–H99"]}, "outcome": "One saddle was found on the path. The product has a lower form, which a learned potential found and DFT relaxed, and the way to it wasn't calculated.", "values": [{"quantity": "barrier, from the bound molecule to the highest saddle", "eV": {"r²SCAN+rVV10": 1.54, "HSE06-D3(BJ)": 1.67, "optB88-vdW": 1.38, "rev-vdW-DF2": 1.42, "ωB97M-V": 1.54}, "agreement": "The slab's 5 methods with dispersion span 0.29 eV, or 19% of r²SCAN+rVV10's value."}, {"quantity": "energy of the highest saddle, from the reactants apart", "eV": {"r²SCAN+rVV10": 0.28, "HSE06-D3(BJ)": 0.34, "optB88-vdW": -0.13, "rev-vdW-DF2": 0.22, "ωB97M-V": 0.31}, "agreement": "The slab's 5 methods with dispersion disagree on the sign, and span 0.47 eV, or 168% of r²SCAN+rVV10's value."}, {"quantity": "reaction energy with all the products on the surface, from the reactants apart", "eV": {"r²SCAN+rVV10": -1.88, "HSE06-D3(BJ)": -1.87, "optB88-vdW": -2.13, "rev-vdW-DF2": -1.77, "ωB97M-V": -1.96}, "agreement": "The slab's 5 methods with dispersion agree on the sign, and span 0.36 eV, or 19% of r²SCAN+rVV10's value."}, {"quantity": "reaction energy with the by-product in the gas, from the reactants apart", "eV": {"r²SCAN+rVV10": -1.81, "HSE06-D3(BJ)": -1.77, "optB88-vdW": -2.03, "rev-vdW-DF2": -1.68, "ωB97M-V": -1.87}, "agreement": "The slab's 5 methods with dispersion agree on the sign, and span 0.35 eV, or 19% of r²SCAN+rVV10's value."}, {"quantity": "the same, with the product in its settled form", "eV": {"r²SCAN+rVV10": -1.94, "HSE06-D3(BJ)": -1.87, "optB88-vdW": -2.14, "rev-vdW-DF2": -1.8, "ωB97M-V": -1.96}, "agreement": "The slab's 5 methods with dispersion agree on the sign, and span 0.34 eV, or 18% of r²SCAN+rVV10's value."}, {"quantity": "desorption energy of the by-product, which includes the surface's relaxation afterwards, with no barrier searched for", "eV": {"r²SCAN+rVV10": 0.08, "HSE06-D3(BJ)": 0.11, "optB88-vdW": 0.1, "rev-vdW-DF2": 0.09, "ωB97M-V": 0.08}, "agreement": "The slab's 5 methods with dispersion agree on the sign, and span 0.03 eV, about a value near zero."}], "notes": ["Where two minima follow each other on the path, the saddle between them wasn't located. They can differ in conformation or in bonding."], "states": [{"state": "the saddle", "is": "a saddle", "energy_eV": 0.28, "lengths_Å": {"H97–H103": 0.77, "Si102–O98": 3.69, "H99–O96": 1.4, "O96–H97": 2.0, "Si102–H103": 2.19, "O98–H99": 1.05}, "angles_deg": {"O96–H97–H103": 163, "Si102–H103–H97": 107, "H103–Si102–O98": 50, "H99–O98–Si102": 81, "H97–O96–H99": 70, "O98–H99–O96": 178}, "imaginary_wavenumber_per_cm": 54, "bonded_neighbours_Å": {"O96": "Si72 1.58", "H97": "H103 0.77", "O98": "H99 1.05, Si74 1.58", "H99": "O98 1.05", "Si102": "N105 1.65, N114 1.66, N123 1.67", "H103": "H97 0.77"}, "bader_charges_e": {"O96": -1.56, "H97": 0.15, "O98": -1.54, "H99": 0.67, "Si102": 3.06, "H103": -0.15}, "gap_eV": {"r²SCAN+rVV10": 5.03, "HSE06-D3(BJ)": 5.86}, "dipole_e_Å": 0.43}, {"state": "the path's end", "is": "a minimum", "energy_eV": -1.88, "lengths_Å": {"H97–H103": 0.75, "Si102–O98": 1.7, "H99–O96": 0.98, "O96–H97": 4.11, "Si102–H103": 5.92, "O98–H99": 1.73}, "bonded_neighbours_Å": {"O96": "H99 0.98, Si72 1.62", "H97": "H103 0.75", "O98": "Si74 1.61, Si102 1.70", "H99": "O96 0.98", "Si102": "O98 1.70, N123 1.70, N105 1.70, N114 1.70", "H103": "H97 0.75"}, "bader_charges_e": {"O96": -1.5, "H97": -0.02, "O98": -1.67, "H99": 0.66, "Si102": 3.24, "H103": 0.03}, "gap_eV": {"r²SCAN+rVV10": 3.6, "HSE06-D3(BJ)": 4.52}, "dipole_e_Å": -0.23}, {"state": "the surface after the step", "is": "a minimum", "lengths_Å": {"Si102–O98": 1.7, "H99–O96": 0.98, "O98–H99": 1.73}, "bonded_neighbours_Å": {"O96": "H99 0.98, Si72 1.62", "O98": "Si74 1.61, Si102 1.70", "H99": "O96 0.98", "Si102": "O98 1.70, N123 1.70, N105 1.70, N114 1.70"}, "bader_charges_e": {"O96": -1.5, "O98": -1.67, "H99": 0.66, "Si102": 3.24}, "gap_eV": {"r²SCAN+rVV10": 3.57, "HSE06-D3(BJ)": 4.48}, "band_edges_from_the_vacuum_eV": {"r²SCAN+rVV10": {"highest_filled": -5.19, "lowest_empty": -1.62}, "HSE06-D3(BJ)": {"highest_filled": -5.87, "lowest_empty": -1.39}}, "dipole_e_Å": -0.25}, {"state": "the settled product", "bonded_neighbours_Å": {"O96": "H99 1.01, Si72 1.61", "O98": "Si74 1.60, Si102 1.65", "H99": "O96 1.01", "Si102": "O98 1.65, N123 1.70, N105 1.70, N114 1.74"}, "bader_charges_e": {"O96": -1.5, "O98": -1.68, "H99": 0.63, "Si102": 3.24}, "gap_eV": {"r²SCAN+rVV10": 3.78, "HSE06-D3(BJ)": 4.67}, "dipole_e_Å": -0.1}]}], "rates": {"about": "Rates are by transition-state theory, from each named method's energies on r²SCAN+rVV10's structures, with a value for each temperature. The spread is the range of the methods' logarithms. rev-vdW-DF2 and optB88-vdW are close kin, so their agreement shows little. Gases are ideal, with their translation, rigid rotation, symmetry number and spin. Calculated vibrations are r²SCAN+rVV10's harmonic ones, of the whole molecule and of the surface's light atoms that it engages. A small imaginary one counts as real, and any under 50 cm⁻¹ is raised to that. Estimated vibrations come from a rule of ours, which turns a gas's rigid motions into soft vibrations and is fitted to calculated ones, so their prefactors are only typical ones. On 919 calculated states, most of them outside that fit, it misses the free energy's thermal part by 12% on average (about 13-fold in a rate at 280 °C), and by far more with bulky ligands, so it's shifted to match a like calculated state where there is one. Every site is taken to cover 0.2 nm², to match the calculated one, to ignore its neighbours and to trap each molecule that strikes it while it's empty. Desorption follows from that by detailed balance. “At once” marks a constant over kT/h, about 10¹³ s⁻¹, where this theory fails and no spread is given. A reaction's rate is how fast an unreacted site is converted for good, if that were its only reaction. A product can fall back until its by-product leaves, or until a further step uses it up, which is assumed to take a second. Only the time that a site spends unreacted is counted, so a rate can exceed that step's. The rate includes the wait for a molecule, so it can't exceed the collisions, and methods that all reach that limit may still differ on the barrier. Tunnelling, other conformers and a weakly bound molecule's free gliding are left out, so the spread isn't the whole error. These are single steps on an ideal face, and not rates of growth.", "celsius": [150, 250, 350, 450], "gas_pressure_Pa": 10, "log10_collisions_with_a_site_per_second": [4.3, 4.3, 4.2, 4.2], "the_whole_molecule": {"vibrations": "calculated", "entropy_of_adsorption_J_per_mol_K_at_250_C_and_1_bar": -226, "desorption": {"log10_prefactor_per_second_at_250_C": 19.8, "arrhenius_activation_energy_eV_at_250_C": {"r²SCAN+rVV10": 1.15, "rev-vdW-DF2": 1.09, "optB88-vdW": 1.4, "HSE06-D3(BJ)": 1.23, "ωB97M-V": 1.13}, "log10_rate_constant_per_second": {"r²SCAN+rVV10": [6.1, 8.7, 10.5, 11.7], "rev-vdW-DF2": [6.8, 9.3, 11.0, 12.2], "optB88-vdW": [3.2, 6.4, 8.5, 10.0], "HSE06-D3(BJ)": [5.2, 8.0, 9.9, 11.2], "ωB97M-V": [6.4, 9.0, 10.7, 11.9], "spread": [3.6, 2.9, 2.5, 2.2]}}, "log10_share_of_sites_taken_if_it_did_not_react": {"r²SCAN+rVV10": [-1.8, -4.4, -6.3, -7.6], "rev-vdW-DF2": [-2.5, -5.1, -6.8, -8.0], "optB88-vdW": [0.0, -2.1, -4.3, -5.9], "HSE06-D3(BJ)": [-0.9, -3.7, -5.6, -7.0], "ωB97M-V": [-2.1, -4.7, -6.5, -7.7], "spread": [2.5, 3.0, 2.5, 2.1]}}, "reactions": [{"equation": "O–H* + SiH(NMe₂)₃ → O–SiH(NMe₂)₂* + HNMe₂", "vibrations": "calculated", "over_its_transition_state_from_the_bound_molecule": {"log10_prefactor_per_second_at_250_C": 12.4, "arrhenius_activation_energy_eV_at_250_C": {"r²SCAN+rVV10": 0.67, "rev-vdW-DF2": 0.71, "optB88-vdW": 0.74, "HSE06-D3(BJ)": 0.78, "ωB97M-V": 0.63}, "log10_rate_constant_per_second": {"r²SCAN+rVV10": [4.4, 5.9, 7.0, 7.7], "rev-vdW-DF2": [3.9, 5.5, 6.6, 7.4], "optB88-vdW": [3.5, 5.2, 6.4, 7.2], "HSE06-D3(BJ)": [3.1, 4.8, 6.0, 6.9], "ωB97M-V": [4.9, 6.3, 7.3, 8.0], "spread": [1.8, 1.5, 1.3, 1.1]}}, "log10_reverse_rate_constant_per_second": {"r²SCAN+rVV10": [2.2, 3.6, 4.5, 5.2], "rev-vdW-DF2": [2.2, 3.6, 4.5, 5.2], "optB88-vdW": [1.9, 3.3, 4.3, 5.0], "HSE06-D3(BJ)": [1.2, 2.8, 3.8, 4.6], "ωB97M-V": [1.8, 3.2, 4.2, 4.9], "spread": [1.0, 0.8, 0.7, 0.6]}, "desorption_of_its_by_product": {"log10_rate_constant_per_second": {"r²SCAN+rVV10": ["at once", "at once", "at once", "at once"], "rev-vdW-DF2": ["at once", "at once", "at once", "at once"], "optB88-vdW": [12.8, "at once", "at once", "at once"], "HSE06-D3(BJ)": ["at once", "at once", "at once", "at once"], "ωB97M-V": ["at once", "at once", "at once", "at once"]}}, "log10_chance_that_a_colliding_molecule_reacts_before_it_leaves": {"r²SCAN+rVV10": [-1.7, -2.8, -3.5, -4.0], "rev-vdW-DF2": [-2.9, -3.8, -4.4, -4.8], "optB88-vdW": [-0.2, -1.2, -2.2, -2.9], "HSE06-D3(BJ)": [-2.1, -3.1, -3.8, -4.3], "ωB97M-V": [-1.5, -2.6, -3.4, -3.9], "spread": [2.7, 2.6, 2.2, 1.9]}, "log10_rate_per_site_per_second_if_it_were_the_only_reaction": {"r²SCAN+rVV10": [2.6, 1.5, 0.7, 0.2], "rev-vdW-DF2": [1.4, 0.5, -0.1, -0.6], "optB88-vdW": [3.4, 3.1, 2.1, 1.3], "HSE06-D3(BJ)": [2.1, 1.1, 0.4, -0.1], "ωB97M-V": [2.8, 1.7, 0.8, 0.3], "spread": [2.0, 2.6, 2.2, 1.9]}}, {"equation": "O–H* + SiH(NMe₂)₃ → O–Si(NMe₂)₃* + H₂", "vibrations": "calculated and estimated", "over_its_transition_state_from_the_bound_molecule": {"log10_prefactor_per_second_at_250_C": 12.4, "log10_rate_constant_per_second": {"r²SCAN+rVV10": [-6.8, -3.1, -0.6, 1.2], "rev-vdW-DF2": [-5.3, -1.9, 0.4, 2.0], "optB88-vdW": [-4.8, -1.5, 0.7, 2.3], "HSE06-D3(BJ)": [-8.3, -4.4, -1.7, 0.3], "ωB97M-V": [-6.8, -3.1, -0.6, 1.2], "spread": [3.5, 2.9, 2.4, 2.0]}}, "log10_rate_per_site_per_second_if_it_were_the_only_reaction": {"r²SCAN+rVV10": [-8.5, -7.6, -6.9, -6.4], "rev-vdW-DF2": [-7.8, -7.0, -6.4, -6.0], "optB88-vdW": [-4.8, -3.6, -3.6, -3.5], "HSE06-D3(BJ)": [-9.2, -8.1, -7.3, -6.8], "ωB97M-V": [-8.8, -7.8, -7.1, -6.6], "spread": [4.4, 4.5, 3.7, 3.3]}}]}, "run_times": ["placing of the adsorbate's starts, by geometry alone: 4 s on 4 vCPUs (AMD EPYC).", "relaxations with a learned potential, and not DFT, 2 runs (130 atoms): 1 to 54 s each on one shared H100.", "anneals by molecular dynamics, and relaxations with a learned potential, and not DFT, 3 runs (120 to 130 atoms): 33 to 69 s each on one shared H100.", "search for poses with the learned potential PET-MAD-S 1.6.0 and D3 (130 atoms): 1,770 s on 16 vCPUs (Intel Xeon).", "r²SCAN+rVV10 relaxation, with the learned potential PET-MAD choosing the steps, 14 runs (101 to 130 atoms): 36 to 190 s each on 16 vCPUs (AMD EPYC).", "r²SCAN+rVV10 single point, with a search for lower electronic states, 18 runs (101 to 130 atoms): 47 to 96 s each on 16 vCPUs (AMD EPYC, Intel Xeon).", "r²SCAN+rVV10 relaxation of a molecule in the DFT code, with the learned potential PET-MAD choosing the steps, 3 runs (2 to 29 atoms): 14 to 37 s each on 8 vCPUs (AMD EPYC).", "r²SCAN+rVV10 single point of a molecule in the DFT code, with a search for lower electronic states, 3 runs (2 to 29 atoms): 16 to 43 s each on 8 vCPUs (AMD EPYC, Intel Xeon).", "search for the step's paths with the learned potential PET-MAD and D3(BJ), 2 runs (130 atoms): 2,395 to 2,783 s each on 16 vCPUs (Intel Xeon).", "first guesses at the step's saddles with the learned potential PET-MAD and D3(BJ), 2 runs (130 atoms): 395 to 475 s each on 16 vCPUs (AMD EPYC, Intel Xeon).", "searches for saddles and their ends with a learned potential, and not DFT, 6 runs (130 atoms): 38 to 277 s each on one shared H100.", "turning groups about their bonds, with no energies, 2 runs: 2 s each on 4 vCPUs (Intel Xeon).", "checks of the proposed structures with the learned potential PET-MAD and D3(BJ), 2 runs (130 atoms): 274 to 336 s each on 8 vCPUs (AMD EPYC, Intel Xeon).", "r²SCAN+rVV10 search for saddles and their ends in the DFT code, with the learned potential PET-MAD choosing the steps, 4 runs (130 atoms): 427 to 2,648 s each on 16 vCPUs (AMD EPYC).", "rev-vdW-DF2 single point of a molecule in the DFT code, with a search for lower electronic states, 3 runs (2 to 29 atoms): 13 to 32 s each on 8 vCPUs (AMD EPYC).", "optB88-vdW single point of a molecule in the DFT code, with a search for lower electronic states, 3 runs (2 to 29 atoms): 16 to 29 s each on 8 vCPUs (AMD EPYC, Intel Xeon).", "HSE06-D3(BJ) single point of a molecule in the DFT code, with a search for lower electronic states (29 atoms): 13 s on one H200.", "ωB97M-V single point of a molecule in the DFT code, with a search for lower electronic states (29 atoms): 20 s on one H200.", "HSE06-D3(BJ) single point of a molecule in the DFT code, with a search for lower electronic states, 2 runs (2 to 10 atoms): 13 to 18 s each on 8 vCPUs (AMD EPYC).", "ωB97M-V single point of a molecule in the DFT code, with a search for lower electronic states, 2 runs (2 to 10 atoms): 39 to 46 s each on 8 vCPUs (AMD EPYC).", "rev-vdW-DF2 single point, with a search for lower electronic states, 3 runs (101 to 130 atoms): 30 to 52 s each on 16 vCPUs (AMD EPYC).", "optB88-vdW single point, with a search for lower electronic states, 3 runs (101 to 130 atoms): 29 to 46 s each on 16 vCPUs (AMD EPYC).", "HSE06-D3(BJ) single point, with a search for lower electronic states, 3 runs (101 to 130 atoms): 13 to 24 s each on one H200.", "ωB97M-V single point, with a search for lower electronic states, 3 runs (101 to 130 atoms): 31 to 39 s each on one H200.", "rev-vdW-DF2 single points on 5 structures in the DFT code, with a search for lower electronic states, 2 runs (130 atoms): 184 to 219 s each on 16 vCPUs (AMD EPYC).", "optB88-vdW single points on 5 structures in the DFT code, with a search for lower electronic states, 2 runs (130 atoms): 275 to 363 s each on 16 vCPUs (AMD EPYC, Intel Xeon).", "HSE06-D3(BJ) single points on 5 structures in the DFT code, with a search for lower electronic states, 2 runs (130 atoms): 62 to 68 s each on one H200.", "ωB97M-V single points on 5 structures in the DFT code, with a search for lower electronic states, 2 runs (130 atoms): 128 to 155 s each on one H200.", "r²SCAN+rVV10 force constants by finite differences in the DFT code, 14 runs (101 to 130 atoms): 98 to 893 s each on 16 vCPUs (AMD EPYC).", "r²SCAN+rVV10 force constants by finite differences in the DFT code, 2 runs (10 to 29 atoms): 221 to 1,734 s each on 8 vCPUs (AMD EPYC)."]}